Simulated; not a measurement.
{"material": "amorphous SiO₂/largely crystalline HfO₂ with an oxide layer of 75% Sr and 25% Tc", "family": "dipole layers between amorphous silica and largely crystalline hafnia", "design": {"dopant": "Tc", "codopant": "Sr", "share": 75}, "added_cations_1e14_per_cm2": {"Sr": 5.44, "Tc": 1.81}, "method": "Learned potentials made this structure. NEP89 quenched the two films, and PET-MAD relaxed them, and then, with every mass set to 25 u, melted the middle of the stack at 5000 K, held it at 3200 K for 4.5 ps, cooled it to 1400 K in 9 ps and then to 100 K, and relaxed it. r²SCAN at 500 eV (PAW, Γ point, dipole correction) then relaxed it for up to 12 steps, towards 0.12 eV/Å. Atoms tagged 0 stayed where the potentials put them, and those tagged 2 moved as one body. The undoped stacks' and crystalline oxides' values were calculated beforehand in the DFT code, with the same PAW files. A threshold shift is the vacuum step of a blank, which is the same stack with a layer of HfO₂, less this stack's. In trials with Tc alone, no chain of bonds joined the silica to the hafnia in 8 of 11 cells. The shift of such a cell is that of two separate faces with the oxide between them, and not of a bonded gate stack.", "check_against_measurements": "This method missed its check: for six elements, differences between mean shifts were 0.32 V off, where 0.25 was allowed and predicting no change gives 0.44. That supports a large change's direction, and not its size. The other quantities are unchecked. Measured with Sr alone, in other stacks: the most negative of five caps of unknown dose (Kirsch et al., Applied Physics Letters, 2008), whose shifts were 0.25 to 0.6 V in size (Sivasubramani et al., VLSI Symposium 2007). No measured shift was compared for Tc.", "limits": "There is no silicon channel, gate metal or fixed charge, and the layer was put at the interface by hand. The potentials have no explicit long-range electrostatics. PET-MAD's energies favour large dipoles more than r²SCAN's do, so it probably exaggerates differences between layers. The slab's free faces can set its gap. The melt's height is fixed by an assumed volume for each oxide, which the added thickness mostly repeats.", "note": "This is one small glass. Its step scatters from glass to glass by 0.6 to 1.2 V, depending on the layer, so only the mean of many is a prediction. A state's shares are as the DFT code divides it among the atoms, and another division would give other shares.", "zero_of_the_shifts": "The blank only adds HfO₂ to HfO₂, which should shift nothing, yet its vacuum step lies 0.26 ± 0.05 V from that of the stack with no layer, for an unknown cause. So the zero of these shifts is unsure by about that much, and those from the blank were mostly more negative than the measured ones.", "threshold_shift_of_all_cells_V": {"mean": -0.883, "standard_error": 0.09, "cells": 110, "mean_from_the_stack_with_no_layer": -0.602}, "r2SCAN": {"vacuum_step_hafnia_less_silica_eV": -1.565, "slab_gap_eV": 1.144, "highest_filled_state_shares": {"Si": 0.04, "O": 0.94, "Hf": 0.0, "Tc": 0.0, "Sr": 0.02}, "lowest_empty_state_shares": {"Si": 0.01, "O": 0.45, "Hf": 0.01, "Tc": 0.52, "Sr": 0.01}, "threshold_shift_V": -0.74, "largest_force_left_eV_per_angstrom": 0.228, "dopants": {"Sr": {"effective_coordination_number": 5.13, "oxygen_bond_angstrom": 2.489, "share_of_its_oxygens_on_Si": 0.5, "share_of_its_oxygens_on_Hf": 0.46}, "Tc": {"effective_coordination_number": 4.35, "oxygen_bond_angstrom": 1.765, "share_of_its_oxygens_on_Si": 0.11, "share_of_its_oxygens_on_Hf": 0.33}}, "Si_O_Si_bridges": 42, "oxygens_on_one_Si": 12, "O_O_bonds": 0}, "structure_from_the_learned_potentials": {"cell_angstrom": [10.5, 10.5, 30.0], "elements": "Si O Si Si Si O O Si O O Si O O O O O Si O Si O O O O Si O Si Si O O O O Si O O O Si Si Si O O O Si Si Si Si O Si O O O O O O Si O O Si O O O O O O O O O Si O O Si O O Hf Hf O O O O Hf O Hf O O O O O O O Hf O O O O Hf Hf O O O Hf Hf O O Hf Hf O O O Hf O O O O O O O Hf Hf O Hf O O O O O O O O Hf O Hf O Hf Hf O O Hf O Hf O Hf O Hf Hf O Tc O O O O O Sr O Sr Tc Sr O Sr Sr O O O O O O Sr", "tags": "000101000001100001110101011000110100001110110110101011000011010011101011212221211122111211212222122122212211221122212211112211121211211221221111111111111111111111111", "positions_angstrom": [[4.517, 4.554, 6.23], [3.075, 4.313, 6.923], [4.161, 9.939, 6.247], [6.461, 9.582, 15.117], [8.043, 7.101, 6.312], [4.435, 0.784, 10.19], [4.951, 3.144, 5.573], [3.866, 0.668, 8.728], [1.1, 3.578, 8.59], [8.564, 9.489, 8.678], [5.426, 1.963, 6.59], [7.82, 1.032, 10.52], [1.597, 4.353, 11.767], [9.339, 2.092, 8.318], [1.422, 2.11, 6.482], [8.844, 5.83, 5.716], [1.598, 0.598, 7.063], [3.84, 4.895, 17.508], [4.071, 0.415, 11.718], [7.709, 1.296, 17.247], [9.036, 8.365, 6.374], [3.866, 5.777, 11.562], [6.899, 2.22, 7.156], [10.227, 7.005, 15.865], [2.257, 0.732, 8.542], [5.475, 5.854, 11.292], [8.587, 10.188, 10.215], [7.51, 6.721, 7.81], [4.508, 1.939, 7.944], [8.569, 0.456, 6.421], [0.488, 9.552, 12.816], [0.811, 0.253, 11.745], [5.689, 4.797, 7.337], [2.824, 5.146, 13.953], [2.621, 10.382, 6.028], [6.006, 6.187, 8.109], [9.541, 4.578, 6.432], [8.461, 1.982, 6.937], [6.133, 7.219, 11.969], [5.734, 6.001, 9.685], [10.231, 10.37, 10.576], [9.264, 9.726, 7.211], [2.493, 5.583, 12.462], [3.347, 9.094, 15.474], [1.624, 3.633, 7.037], [2.451, 0.097, 11.629], [0.237, 3.457, 11.914], [5.227, 0.574, 5.775], [6.372, 4.716, 11.996], [0.638, 4.596, 6.172], [1.596, 7.0, 12.37], [5.017, 7.252, 7.388], [10.342, 0.147, 15.758], [6.468, 8.804, 12.143], [9.304, 4.631, 8.065], [4.519, 5.859, 5.239], [5.155, 7.275, 5.762], [0.322, 10.137, 7.256], [7.002, 8.868, 13.701], [4.501, 1.622, 12.665], [6.736, 7.377, 5.378], [5.097, 9.643, 11.979], [4.384, 8.617, 5.34], [4.37, 9.854, 7.886], [0.57, 1.84, 12.192], [9.845, 3.554, 10.535], [1.176, 8.202, 13.394], [8.979, 3.137, 5.915], [3.423, 7.821, 16.512], [10.008, 3.449, 8.95], [2.709, 10.35, 16.283], [8.879, 6.126, 15.622], [3.658, 2.864, 23.241], [1.888, 6.493, 20.597], [8.902, 1.453, 22.756], [3.66, 1.492, 24.715], [1.911, 3.982, 22.939], [3.618, 0.17, 20.547], [0.16, 2.867, 23.236], [7.13, 2.605, 21.088], [5.411, 1.263, 20.591], [1.212, 10.483, 18.227], [5.407, 1.453, 22.755], [3.656, 6.752, 24.686], [1.968, 2.535, 19.166], [0.104, 7.78, 20.838], [0.117, 2.303, 17.378], [1.913, 9.238, 22.927], [5.321, 6.727, 20.646], [5.379, 2.842, 19.166], [7.159, 4.312, 24.76], [8.979, 2.444, 19.3], [3.655, 4.31, 24.761], [0.162, 8.122, 23.207], [5.407, 5.46, 24.325], [8.907, 3.979, 22.944], [7.686, 3.07, 14.797], [3.665, 9.548, 24.745], [8.912, 0.197, 24.333], [2.438, 6.267, 17.334], [5.407, 3.98, 22.949], [0.161, 4.312, 24.754], [7.162, 8.118, 23.212], [3.579, 3.788, 19.222], [0.158, 6.752, 24.679], [5.404, 6.707, 22.733], [3.664, 2.658, 21.123], [8.866, 6.373, 20.557], [5.416, 9.236, 22.93], [1.911, 6.712, 22.729], [1.89, 7.618, 18.88], [3.771, 5.374, 20.419], [7.156, 1.494, 24.717], [0.163, 9.549, 24.745], [0.161, 1.493, 24.706], [9.024, 1.0, 20.682], [3.663, 8.119, 23.209], [7.156, 6.752, 24.688], [7.328, 3.634, 19.298], [3.591, 7.795, 21.094], [5.152, 2.267, 16.222], [0.888, 5.843, 16.178], [8.903, 6.708, 22.73], [7.165, 9.549, 24.751], [6.896, 5.381, 20.25], [1.691, 5.067, 18.943], [7.206, 0.044, 20.987], [1.91, 5.46, 24.318], [6.822, 0.676, 14.93], [7.156, 2.866, 23.242], [0.195, 2.535, 21.143], [7.121, 9.214, 19.435], [8.908, 5.46, 24.32], [0.329, 10.458, 20.635], [7.15, 7.844, 21.105], [5.414, 0.198, 24.334], [1.915, 1.455, 22.754], [0.147, 3.743, 19.509], [8.911, 9.237, 22.928], [1.914, 0.198, 24.331], [8.89, 10.158, 19.056], [1.962, 1.187, 20.704], [10.453, 8.858, 18.989], [5.638, 7.742, 18.967], [0.994, 0.94, 16.657], [10.39, 8.089, 17.044], [7.783, 9.05, 11.191], [6.969, 8.808, 16.416], [8.675, 7.647, 19.023], [5.736, 0.064, 18.97], [3.718, 9.365, 18.536], [7.086, 3.814, 17.231], [6.945, 2.336, 12.208], [6.873, 2.255, 16.145], [3.64, 3.004, 14.373], [2.489, 8.645, 14.203], [10.106, 3.831, 15.395], [7.093, 6.554, 17.212], [0.004, 7.59, 14.355], [9.026, 4.937, 19.008], [9.776, 4.08, 13.048], [0.159, 5.251, 20.918], [1.761, 2.082, 15.525], [4.823, 9.506, 15.014], [8.285, 6.124, 13.081]]}, "structure_after_r2SCAN": {"cell_angstrom": [10.5, 10.5, 30.0], "elements": "Si O Si Si Si O O Si O O Si O O O O O Si O Si O O O O Si O Si Si O O O O Si O O O Si Si Si O O O Si Si Si Si O Si O O O O O O Si O O Si O O O O O O O O O Si O O Si O O Hf Hf O O O O Hf O Hf O O O O O O O Hf O O O O Hf Hf O O O Hf Hf O O Hf Hf O O O Hf O O O O O O O Hf Hf O Hf O O O O O O O O Hf O Hf O Hf Hf O O Hf O Hf O Hf O Hf Hf O Tc O O O O O Sr O Sr Tc Sr O Sr Sr O O O O O O Sr", "tags": "000101000001100001110101011000110100001110110110101011000011010011101011212221211122111211212222122122212211221122212211112211121211211221221111111111111111111111111", "positions_angstrom": [[4.517, 4.554, 6.23], [3.075, 4.313, 6.923], [4.161, 9.939, 6.247], [6.29, 9.104, 15.11], [8.043, 7.101, 6.312], [4.419, 0.74, 10.215], [4.951, 3.144, 5.573], [3.866, 0.668, 8.728], [1.1, 3.578, 8.59], [8.564, 9.489, 8.678], [5.426, 1.963, 6.59], [7.829, 0.929, 10.544], [1.662, 4.04, 11.903], [9.339, 2.092, 8.318], [1.422, 2.11, 6.482], [8.844, 5.83, 5.716], [1.598, 0.598, 7.063], [3.368, 4.157, 16.912], [3.981, 0.221, 11.702], [7.062, 1.135, 17.232], [9.036, 8.365, 6.374], [3.803, 5.596, 11.501], [6.899, 2.22, 7.156], [9.902, 6.582, 15.472], [2.257, 0.732, 8.542], [5.399, 5.749, 11.232], [8.57, 10.085, 10.22], [7.51, 6.721, 7.81], [4.508, 1.939, 7.944], [8.569, 0.456, 6.421], [0.388, 9.299, 12.672], [0.787, 0.02, 11.659], [5.689, 4.797, 7.337], [2.754, 5.251, 13.946], [2.621, 10.382, 6.028], [6.006, 6.187, 8.109], [9.541, 4.578, 6.432], [8.461, 1.982, 6.937], [6.05, 7.085, 11.933], [5.674, 5.993, 9.653], [10.214, 10.223, 10.485], [9.264, 9.726, 7.211], [2.431, 5.447, 12.403], [3.162, 8.564, 15.29], [1.624, 3.633, 7.037], [2.41, -0.218, 11.504], [0.239, 3.212, 11.927], [5.227, 0.574, 5.775], [6.332, 4.587, 11.827], [0.638, 4.596, 6.172], [1.438, 6.743, 12.06], [5.017, 7.252, 7.388], [10.318, -0.452, 15.362], [6.461, 8.642, 12.146], [9.304, 4.631, 8.065], [4.519, 5.859, 5.239], [5.155, 7.275, 5.762], [0.322, 10.137, 7.256], [6.996, 8.567, 13.709], [4.249, 1.424, 12.707], [6.736, 7.377, 5.378], [5.124, 9.549, 11.972], [4.384, 8.617, 5.34], [4.37, 9.854, 7.886], [0.597, 1.603, 12.117], [9.885, 3.522, 10.547], [1.021, 7.894, 13.152], [8.979, 3.137, 5.915], [3.106, 7.224, 16.232], [10.008, 3.449, 8.95], [2.558, 9.802, 16.118], [8.496, 5.824, 15.165], [3.289, 2.204, 22.782], [1.532, 5.839, 20.143], [8.532, 0.793, 22.297], [3.291, 0.832, 24.257], [1.542, 3.322, 22.48], [3.251, -0.452, 20.23], [-0.21, 2.207, 22.778], [6.745, 1.976, 20.628], [5.03, 0.641, 20.132], [0.913, 9.91, 17.953], [5.038, 0.793, 22.296], [3.287, 6.092, 24.228], [1.605, 1.887, 18.661], [-0.26, 7.134, 20.431], [-0.327, 1.685, 16.99], [1.544, 8.578, 22.468], [5.011, 6.088, 20.194], [5.009, 2.246, 18.72], [6.79, 3.652, 24.301], [8.662, 1.857, 18.963], [3.286, 3.65, 24.303], [-0.207, 7.462, 22.749], [5.038, 4.8, 23.866], [8.538, 3.319, 22.486], [7.157, 2.59, 14.443], [3.296, 8.888, 24.287], [8.543, -0.463, 23.874], [2.073, 5.632, 16.848], [5.038, 3.32, 22.491], [-0.208, 3.652, 24.295], [6.792, 7.458, 22.753], [3.206, 3.14, 18.728], [-0.211, 6.092, 24.22], [5.035, 6.047, 22.274], [3.257, 2.05, 20.641], [8.486, 5.75, 20.095], [5.047, 8.576, 22.471], [1.542, 6.052, 22.27], [1.462, 6.952, 18.443], [3.451, 4.761, 19.864], [6.787, 0.834, 24.258], [-0.206, 8.889, 24.287], [-0.208, 0.833, 24.248], [8.635, 0.344, 20.248], [3.294, 7.459, 22.75], [6.787, 6.092, 24.229], [6.982, 2.963, 18.808], [3.237, 7.14, 20.619], [4.644, 1.887, 15.881], [0.424, 5.307, 15.809], [8.534, 6.048, 22.271], [6.796, 8.889, 24.292], [6.554, 4.729, 19.752], [1.35, 4.432, 18.491], [6.809, -0.58, 20.431], [1.541, 4.8, 23.859], [6.502, 0.214, 14.939], [6.787, 2.206, 22.784], [-0.104, 1.896, 20.705], [6.735, 8.657, 18.779], [8.539, 4.8, 23.861], [-0.063, 9.802, 20.256], [6.806, 7.186, 20.638], [5.045, -0.462, 23.875], [1.546, 0.795, 22.295], [-0.195, 3.126, 19.09], [8.542, 8.577, 22.469], [1.545, -0.462, 23.873], [8.554, 9.576, 18.582], [1.574, 0.551, 20.242], [10.09, 8.251, 18.62], [5.284, 7.102, 18.504], [0.775, 0.419, 16.407], [10.07, 7.654, 16.634], [7.767, 8.919, 11.189], [6.815, 8.465, 16.484], [8.35, 7.025, 18.57], [5.256, -0.55, 18.494], [3.283, 8.635, 18.336], [6.634, 3.514, 16.756], [6.513, 2.192, 11.902], [6.343, 1.849, 15.844], [3.176, 2.934, 14.213], [2.356, 8.27, 13.94], [9.355, 3.415, 15.384], [6.728, 5.985, 16.817], [-0.187, 7.183, 13.997], [8.694, 4.301, 18.485], [9.77, 3.769, 13.075], [-0.217, 4.615, 20.474], [1.642, 1.56, 15.394], [4.709, 8.804, 14.916], [8.353, 5.848, 12.66]]}, "run_times": ["melt and quench of 2 cells with the learned potential PET-MAD, 64 runs (165 atoms): 2,570 to 5,866 s each on 4 vCPUs (AMD EPYC, Intel Xeon).", "r²SCAN relaxation, 127 runs (165 atoms): 171 to 1,228 s each on 16 vCPUs (AMD EPYC, Intel Xeon).", "HSE06 single point, 4 runs (165 atoms): 699 to 2,235 s each on 16 vCPUs (AMD EPYC, Intel Xeon)."]}